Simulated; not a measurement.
{"material": "amorphous Hf₀.₇Nd₀.₃O₁.₈₅ on 4H-SiC", "family": "amorphous insulators on GaN and silicon carbide", "design": {"channel": "4H-SiC", "host": "Hf", "guest": "Nd", "share": 0.3, "nitrogen": 0}, "what": "one cell of amorphous Hf₀.₇Nd₀.₃O₁.₈₅", "formula": "Hf24Nd10O63", "method": "Quenched from the melt with the learned potential PET-MAD, which also gave the vibrations, and relaxed with its cell in r²SCAN (our DFT code). The gap with vibrations is from one snapshot, so its difference from the gap at rest is noisy. A gap is at Γ. It passes over one filled level for every 20 anions, and up to as many empty ones that are spread over fewer than ten atoms. The optical permittivity is from r²SCAN in VASP.", "check_against_measurements": {"summary": "Barriers for holes were compared with 18 photoemission values from three groups, mostly of simple oxides on GaN. A change of insulator within one group's values was 0.63 eV off, against 1.03 eV for predicting no change, but among the metal oxides alone it was hardly better than predicting no change. Barriers for electrons failed the same check (1.6 eV off, no better than no change), and oxynitrides, the interface's own dipole and the other properties are unchecked.", "properties": {"barrier for holes": {"bar": "missed, with an error in a change of 0.63 eV, where 0.5 was allowed and predicting no change gives 1.03", "least_change_taken_as_resolved": "0.65 eV"}}, "failed": {"barrier for electrons": "an error in a change of 1.63 eV, against a bar of 0.50 and 1.60 for predicting no change"}}, "known_limit": "Against 12 measured cases on GaN and SiC, ten of this method's conduction edges were within about 0.8 eV, as often high as low. MgO's was about 3 eV too low, and that of an oxide of Al and Ti 1.5 eV too high. So a change in the barrier for electrons between insulators was no better than predicting none. Where our DFT code holds a lanthanide's 4f shell in the core, it uses pslibrary's PAW files with an added f projector. That projector was set by agreement with VASP, so a repeat in VASP isn't wholly independent.", "caveats": ["The learned potential treated Nd as La. DFT has Nd with its 4f shell in the core, so the edges leave out any 4f levels.", "By our own rule, a cell is partly crystallised if its cations' strongest Bragg peak is over half a perfect crystal's. Glassy ones have 0.15 to 0.4 of it, and some lie between.", "The hybrid's gaps of these glasses can miss those of real films by about 2 eV either way. Silica's is 9.9 eV against a measured 8.9 (Afanas'ev and Stesmans, 2000), and MgO's barriers on GaN are 2.3 eV for holes and 0.1 for electrons, against a measured 1.2 and 2.8 (Supardan and colleagues, 2019)."], "quench_ps": 13.8, "partly_crystallised": false, "density_g_cm3": 8.243, "optical_permittivity_zz": 4.096, "gap_ev": {"r2scan": 4.594, "hse06": 5.609, "dielectric_dependent_pbe0": 6.303, "dielectric_dependent_pbe0_with_vibrations": 5.869}, "cations": {"Hf": {"anions_around": 6.125, "median_bond_angstrom": 2.102}, "Nd": {"anions_around": 7.0, "median_bond_angstrom": 2.454}}, "largest_force_left_ev_angstrom": 0.03, "structure_from_learned_potential": {"lattice_angstrom": [[11.156, 0.0, 0.0], [0.0, 11.156, 0.0], [0.0, 0.0, 11.156]], "sites_fractional": [["O", 0.3479, 0.9328, 0.9742], ["O", 0.4604, 0.7632, 0.1585], ["O", 0.8608, 0.056, 0.6603], ["O", 0.2617, 0.6622, 0.2101], ["Hf", 0.4861, 0.1622, 0.6913], ["O", 0.8016, 0.0187, 0.1801], ["O", 0.4029, 0.7057, 0.6674], ["Hf", 0.6781, 0.1488, 0.1392], ["Hf", 0.9922, 0.2028, 0.6253], ["O", 0.6179, 0.0802, 0.3292], ["O", 0.9939, 0.9235, 0.3184], ["Hf", 0.9411, 0.7876, 0.4213], ["O", 0.3932, 0.1878, 0.5339], ["O", 0.7406, 0.1692, 0.9726], ["O", 0.5997, 0.5241, 0.5681], ["Hf", 0.4074, 0.3525, 0.8698], ["O", 0.5798, 0.7122, 0.3696], ["O", 0.7856, 0.4271, 0.698], ["Hf", 0.7058, 0.3646, 0.5485], ["Nd", 0.2671, 0.3832, 0.5402], ["O", 0.3714, 0.0657, 0.2858], ["O", 0.1512, 0.6831, 0.0075], ["Nd", 0.1925, 0.9927, 0.3751], ["O", 0.984, 0.0677, 0.9817], ["Nd", 0.9808, 0.5282, 0.6527], ["Hf", 0.2879, 0.7816, 0.0726], ["Nd", 0.5359, 0.8897, 0.891], ["O", 0.8786, 0.6434, 0.5155], ["Hf", 0.3578, 0.3694, 0.1595], ["O", 0.9126, 0.2355, 0.8037], ["O", 0.578, 0.336, 0.4124], ["O", 0.4882, 0.5141, 0.2242], ["O", 0.0967, 0.3407, 0.6625], ["Hf", 0.8349, 0.6626, 0.1316], ["Hf", 0.8132, 0.8436, 0.6879], ["Nd", 0.7846, 0.3842, 0.9014], ["Nd", 0.9918, 0.2868, 0.2992], ["O", 0.0599, 0.5562, 0.8437], ["Hf", 0.544, 0.6028, 0.7155], ["O", 0.8604, 0.2752, 0.5013], ["O", 0.1028, 0.0986, 0.7323], ["Nd", 0.1233, 0.2261, 0.903], ["Hf", 0.9939, 0.7361, 0.8996], ["Hf", 0.3612, 0.0523, 0.1079], ["Hf", 0.4727, 0.1937, 0.3727], ["O", 0.4157, 0.697, 0.9473], ["O", 0.0976, 0.4278, 0.4156], ["O", 0.5434, 0.0224, 0.0898], ["O", 0.6151, 0.5694, 0.8786], ["O", 0.8836, 0.6961, 0.7614], ["O", 0.6404, 0.1957, 0.5879], ["O", 0.0638, 0.1468, 0.4704], ["O", 0.9472, 0.9045, 0.8197], ["O", 0.1486, 0.7936, 0.8053], ["O", 0.1066, 0.7125, 0.4147], ["Hf", 0.9753, 0.9846, 0.1434], ["Hf", 0.7038, 0.6562, 0.4825], ["O", 0.6639, 0.7291, 0.6569], ["O", 0.9842, 0.3504, 0.0144], ["Nd", 0.2588, 0.6092, 0.8186], ["O", 0.9938, 0.5678, 0.2009], ["O", 0.7447, 0.488, 0.3966], ["O", 0.2184, 0.9287, 0.1592], ["O", 0.7244, 0.9384, 0.8183], ["O", 0.3394, 0.3126, 0.3282], ["O", 0.4082, 0.4686, 0.7351], ["O", 0.7741, 0.2819, 0.2235], ["O", 0.3504, 0.8083, 0.4005], ["O", 0.0677, 0.1254, 0.2119], ["O", 0.3232, 0.2194, 0.0534], ["O", 0.9046, 0.5872, 0.9859], ["O", 0.7078, 0.5181, 0.12], ["O", 0.1844, 0.5866, 0.6232], ["O", 0.215, 0.8952, 0.5732], ["O", 0.5604, 0.2772, 0.8174], ["O", 0.3091, 0.5681, 0.4245], ["Hf", 0.0954, 0.9254, 0.7017], ["Hf", 0.8524, 0.0705, 0.8558], ["O", 0.6787, 0.7449, 0.0704], ["O", 0.2287, 0.4158, 0.9331], ["O", 0.9764, 0.8598, 0.5855], ["Hf", 0.2704, 0.7266, 0.5404], ["O", 0.4591, 0.4428, 0.0193], ["Hf", 0.0738, 0.4993, 0.0282], ["Hf", 0.4144, 0.6662, 0.3125], ["Nd", 0.6323, 0.8709, 0.2431], ["Hf", 0.6504, 0.4123, 0.2618], ["O", 0.8098, 0.7344, 0.2992], ["O", 0.1885, 0.4358, 0.1733], ["O", 0.4897, 0.9993, 0.7359], ["O", 0.33, 0.2203, 0.7809], ["Hf", 0.5492, 0.6072, 0.0459], ["O", 0.9369, 0.811, 0.0666], ["O", 0.5361, 0.2678, 0.1881], ["Nd", 0.7734, 0.0719, 0.4709], ["Hf", 0.1398, 0.566, 0.3099], ["O", 0.7662, 0.8602, 0.4941]]}, "structure_after_r2scan": {"lattice_angstrom": [[10.853, 0.111, -0.05], [0.111, 11.161, -0.078], [-0.05, -0.078, 11.201]], "sites_fractional": [["O", 0.3322, 0.9388, 0.9762], ["O", 0.4411, 0.8142, 0.1712], ["O", 0.8382, 0.0694, 0.6777], ["O", 0.2547, 0.6761, 0.2069], ["Hf", 0.4648, 0.138, 0.6752], ["O", 0.8085, 0.0125, 0.1633], ["O", 0.3968, 0.7068, 0.6691], ["Hf", 0.686, 0.1478, 0.1425], ["Hf", 0.9691, 0.2225, 0.6457], ["O", 0.6378, 0.0761, 0.3216], ["O", 0.9848, 0.9392, 0.3361], ["Hf", 0.9414, 0.7927, 0.4248], ["O", 0.362, 0.1794, 0.5294], ["O", 0.7388, 0.1859, 0.9746], ["O", 0.6265, 0.5164, 0.5777], ["Hf", 0.4202, 0.3577, 0.8515], ["O", 0.5809, 0.7231, 0.3639], ["O", 0.8215, 0.3859, 0.6993], ["Hf", 0.6778, 0.3314, 0.5872], ["Nd", 0.2684, 0.3952, 0.5299], ["O", 0.3773, 0.065, 0.2991], ["O", 0.1534, 0.6807, 0.9975], ["Nd", 0.1903, 0.0135, 0.391], ["O", 0.9998, 0.0633, 0.9904], ["Nd", 0.9785, 0.5312, 0.6518], ["Hf", 0.2805, 0.7883, 0.071], ["Nd", 0.5264, 0.8874, 0.9022], ["O", 0.8815, 0.6456, 0.5124], ["Hf", 0.3694, 0.3577, 0.1628], ["O", 0.9305, 0.2281, 0.8284], ["O", 0.5886, 0.3443, 0.4221], ["O", 0.4902, 0.5231, 0.2074], ["O", 0.0937, 0.3466, 0.6454], ["Hf", 0.8392, 0.6582, 0.1329], ["Hf", 0.7982, 0.8518, 0.694], ["Nd", 0.8116, 0.3855, 0.9167], ["Nd", 0.9755, 0.2839, 0.3289], ["O", 0.0607, 0.553, 0.8374], ["Hf", 0.545, 0.6023, 0.7101], ["O", 0.8332, 0.2677, 0.5033], ["O", 0.1037, 0.1059, 0.7335], ["Nd", 0.1384, 0.2133, 0.9137], ["Hf", 0.9907, 0.7365, 0.8971], ["Hf", 0.3617, 0.0437, 0.1229], ["Hf", 0.49, 0.1889, 0.3858], ["O", 0.4186, 0.6902, 0.9569], ["O", 0.0992, 0.4298, 0.406], ["O", 0.5465, 0.025, 0.0832], ["O", 0.6149, 0.5424, 0.8652], ["O", 0.8758, 0.7007, 0.7584], ["O", 0.6062, 0.1541, 0.5479], ["O", 0.0277, 0.1403, 0.4849], ["O", 0.9435, 0.9074, 0.8234], ["O", 0.147, 0.7932, 0.7973], ["O", 0.1063, 0.7133, 0.4107], ["Hf", 0.9965, 0.9844, 0.1513], ["Hf", 0.7032, 0.6594, 0.4794], ["O", 0.6529, 0.7352, 0.6616], ["O", 0.0017, 0.351, 0.0137], ["Nd", 0.2578, 0.6122, 0.8105], ["O", 0.9978, 0.5655, 0.1937], ["O", 0.7441, 0.5238, 0.3614], ["O", 0.1956, 0.9322, 0.1638], ["O", 0.7165, 0.94, 0.8373], ["O", 0.3509, 0.3188, 0.335], ["O", 0.4012, 0.4717, 0.717], ["O", 0.7824, 0.2825, 0.2275], ["O", 0.3455, 0.8178, 0.4056], ["O", 0.0662, 0.1318, 0.2314], ["O", 0.3077, 0.2061, 0.0746], ["O", 0.9062, 0.5852, 0.9806], ["O", 0.7189, 0.4995, 0.1053], ["O", 0.1802, 0.5882, 0.6154], ["O", 0.2031, 0.9009, 0.5695], ["O", 0.5674, 0.2878, 0.7386], ["O", 0.3173, 0.5774, 0.4182], ["Hf", 0.0896, 0.9335, 0.704], ["Hf", 0.852, 0.0708, 0.8714], ["O", 0.6668, 0.7296, 0.0732], ["O", 0.2483, 0.4173, 0.9208], ["O", 0.9604, 0.8771, 0.5888], ["Hf", 0.2656, 0.7312, 0.5381], ["O", 0.4852, 0.4043, 0.0127], ["Hf", 0.088, 0.5007, 0.023], ["Hf", 0.4125, 0.6871, 0.3048], ["Nd", 0.64, 0.8762, 0.238], ["Hf", 0.6543, 0.4153, 0.2634], ["O", 0.8196, 0.7516, 0.2901], ["O", 0.2091, 0.4506, 0.1639], ["O", 0.4752, 0.9814, 0.7362], ["O", 0.3452, 0.2074, 0.8037], ["Hf", 0.5591, 0.5822, 0.0347], ["O", 0.9388, 0.805, 0.0666], ["O", 0.5385, 0.2607, 0.2033], ["Nd", 0.8017, 0.0583, 0.4677], ["Hf", 0.1442, 0.567, 0.3039], ["O", 0.7548, 0.8563, 0.4961]]}, "run_times": ["r²SCAN and HSE06 on the channel's crystal in our DFT code (8 atoms): 8 s on 16 vCPUs (Intel Xeon).", "melt, quench and vibrations of the glass with PET-MAD, 6 runs (97 atoms): 1,496 to 2,676 s each on 4 vCPUs (AMD EPYC).", "r²SCAN relaxation of the glass in our DFT code, 6 runs (97 atoms): 206 to 702 s each on 16 vCPUs (AMD EPYC, Intel Xeon).", "levels of the glass in our DFT code, once with HSE06 and twice with dielectric-dependent PBE0, 6 runs (97 atoms): 371 to 950 s each on 16 vCPUs (AMD EPYC, Intel Xeon).", "melt and quench of the insulator on the channel with PET-MAD, 10 runs (274 atoms): 667 to 1,677 s each on 16 vCPUs (AMD EPYC, Intel Xeon).", "r²SCAN relaxation of the stack in our DFT code, 10 runs (370 atoms): 301 to 1,087 s each on 16 vCPUs (AMD EPYC, Intel Xeon)."]}